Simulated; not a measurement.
{"formula": "NbVMo", "space_group": "I4mm", "property": "relaxed structure and formation energy", "method": {"name": "r²SCAN", "program": "dft", "known_error": "On alloys and other crystals with few anions or none in our tests, it missed measured formation enthalpies by 0.05 eV per atom and volumes by 1.5% on average. Its competing phases and elements may have used any of our builds. Put on one zero, their energies agreed within 0.13 meV per atom in nine of ten, but about one magnetic run in fifty ended in another state."}, "notes": ["A learned potential took the relaxation's first steps, and DFT finished it. No distortion of lower symmetry was looked for, except any that an order of spins or orbitals brings, so the crystal may be unstable against one.", "The hull is built from a list of measured and predicted phases of these elements, in the same method. Most of those were relaxed by a learned potential and then loosely by DFT, which in a few left the potential's cell as it was.", "In our tests the cohesive energies of 22 transition metals missed by 0.4 eV per atom on average, and a compound carries its elements' errors in proportion.", "The states at the Fermi level are averaged over about 0.1 eV.", "The formation energy is relative to bcc Nb, bcc V and bcc Mo."], "values": {"formation_energy_eV_per_atom": -0.064, "energy_above_hull_meV_per_atom": 51, "cohesive_energy_eV_per_atom": 5.64, "band_gap_eV": 0.0, "states_at_fermi_level_per_eV_per_atom": 1.0, "unenhanced_sommerfeld_coefficient_mJ_per_K2_per_mol_of_atoms": 2.36, "density_g_per_cm3": 8.53, "volume_Å3_per_atom": 15.56, "magnetic_order": "none", "dimensions_of_bonding": 3, "is_polar": true, "nearest_neighbours_Å": {"V–Mo": 2.64, "Nb–Mo": 2.76}, "neighbours": {"Nb": "5 Mo (4 at 2.76 and 1 at 3.11 Å), 5 V (4 at 2.77 and 1 at 3.09 Å) and 4 Nb at 3.13 Å", "V": "5 Mo (4 at 2.64 and 1 at 3.31 Å), 5 Nb (4 at 2.77 and 1 at 3.09 Å) and 4 V at 3.13 Å", "Mo": "5 V (4 at 2.64 and 1 at 3.31 Å), 5 Nb (4 at 2.76 and 1 at 3.11 Å) and 4 Mo at 3.13 Å"}, "lowest_mixture_of_other_formulas": [{"formula": "Nb2V3Mo", "space_group": "R-3m", "share_of_atoms": 0.5, "formation_energy_eV_per_atom": -0.1, "structure_is_from": "Alexandria"}, {"formula": "NbMo", "space_group": "Pm-3m", "share_of_atoms": 0.333, "formation_energy_eV_per_atom": -0.13, "structure_is_from": "OQMD"}, {"formula": "VMo", "space_group": "Pm-3m", "share_of_atoms": 0.167, "formation_energy_eV_per_atom": -0.13, "structure_is_from": "OQMD"}], "energy_above_that_mixture_meV_per_atom": 51}, "structure": {"cell": {"a": 3.133, "c": 9.517}, "sites": [["Nb", "2a", 0, 0, 0], ["V", "2a", 0, 0, 0.3245], ["Mo", "2a", 0, 0, 0.6728]], "relaxed_in": "r²SCAN", "before_relaxation": {"source": "a calculated one from the Alexandria database", "space_group": "I4mm", "cell": {"a": 3.149, "c": 9.576}, "sites": [["Nb", "2a", 0, 0, 0], ["V", "2a", 0, 0, 0.3255], ["Mo", "2a", 0, 0, 0.6732]]}}, "notes_on_the_results": {"notes": ["Another structure of this formula, one built by analogy with a form of NbVCr, in space group Imma, lies 13 meV per atom below the crystal. That structure has a formation energy of −0.077 eV per atom and 16.1 Å³ per atom, and is listed with 6 atoms in its primitive cell. On its own mesh of k-points, that structure's gap is zero in r²SCAN.", "No lower state came from starting with parallel or opposed spins."]}, "run_times": {"relaxation_and_ground_state": ["The learned potential PET-OMat, first guess at the structure, which DFT may not use (3 atoms): 11 s on 4 vCPUs (AMD EPYC).", "r²SCAN single point, 14 runs: from 5 s (3 atoms, 784 k-points, light settings) to 25 s (6 atoms, 400 k-points, spin-polarised, light settings) on 4 vCPUs (AMD EPYC), summing to 2.7 min.", "r²SCAN relaxation (3 atoms, 800 k-points, 5 steps): 11 s on 4 vCPUs (AMD EPYC).", "r²SCAN relaxation (3 atoms, 4,608 k-points, 7 steps): 15 s on 16 vCPUs (AMD EPYC).", "r²SCAN single point with band energies (3 atoms, 972 k-points, bands at 387 k-points): 10 s on 4 vCPUs (AMD EPYC).", "Together these used 17 vCPU-minutes."]}}